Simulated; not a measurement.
{"step": "cyclo[CH2CH2CH2CHCH]* → cyclo[CH2CH2CHCHCH]* + H*", "face": "η₂-CuAl(001)", "about": "Part of a network of reactions for the thermal atomic layer deposition of CuAl on itself. The slab was cut from the crystal at rev-vdW-DF2's lattice (a = 12.064, b = 4.085, c = 6.914 Å), and is 11.3 Å thick, with its lowest 70% of atoms held and Al and Cu outermost. That cell is monoclinic, with β = 124.9°. In rev-vdW-DF2 it had the lowest surface energy of 43 endings of 6 low-index faces that aren't polar, each in its smallest cell, at chemical potentials midway between those of the film's equilibria with its two neighbouring solids. In rev-vdW-DF2's tests of this slab with Cl, CO and an adatom, a finer k-mesh than the energies' moved an energy of adsorption by up to 0.02 eV (1.6%), a wider cell (where the site was the same) by 0.01 eV (1.1%), and more held layers by 0.05 eV (3.6%), where the percentages are of those energies' mean size. The film is taken to be this form of the crystal, though it may grow in another, or be amorphous.", "method": "Plane-wave PAW DFT in our DFT code. rev-vdW-DF2 made the structures and vibrations, from starts that learned potentials proposed, and r²SCAN+rVV10, optB88-vdW and RPBE are single points on those structures. optB88-vdW is close kin to rev-vdW-DF2, so their agreement shows little, and RPBE has no dispersion, so it binds large fragments too weakly. A star marks what is adsorbed. Each fragment is alone in its cell on a clean face, where a film that grows is crowded and rough. Energies are electronic, with no zero-point energy unless they say so. The slab is Al60Cu55, with its lowest 80 atoms held, in a cell of 1.23 nm² by 30 Å, with a dipole correction. Its k-mesh is 2×2 shifted for structures and 3×3 shifted for energies, which are extrapolated from a Gaussian smearing of 0.2 eV. Each energy had a search for lower electronic states. rev-vdW-DF2's also tested for a magnet, and the other methods have spin only where it found one. Wavenumbers are with the slab held still, so by the reduced mass the stretch of a bond to one of its atoms is too low, by up to about half where that atom is much the lighter. Reactants and products are each at their lowest found, and apart, from runs that aren't among those timed here. Free molecules and solids were relaxed in rev-vdW-DF2 too, in cells and meshes of their own, and each method has one cutoff for them and the slab. Atoms count as bonded within 1.22 times the sum of their covalent radii plus 0.1 Å, and hollows of different stacking aren't told apart.", "search": "The learned potential PET-MAD began 18 scans and 40 guesses with the bonds half made, and refined the lowest, which it also tried at 24 other places. Another learned potential climbed from 32 copies of the lowest tops. DFT tried 3 of the lowest paths, and a lower one may exist. Moves between sites and conformers are taken to be faster than the step. One calculator jumped between all these structures, which is the likely cause of any warning on its trajectory's energy.", "known_errors": ["Against 15 barriers of small molecules on Ru, Rh, Ir and NiAl, derived from measurements (three are those of functionals that match molecular beams, one of them RPBE), the mean absolute error was 0.41 eV (46% of the mean size) in rev-vdW-DF2, 0.50 (55%) in r²SCAN+rVV10, 0.35 (39%) in optB88-vdW and 0.16 (18%) in RPBE. On average rev-vdW-DF2 put the 7 from the gas 0.56 eV (77%) too low, the 5 splittings on the surface 0.29 eV (31%) too low and the 3 recombinations 0.28 eV (22%) too high. In rev-vdW-DF2, 29 differences between them of over 0.2 eV (0.87 on average) were 58% off, and 86% had the right sign. So rev-vdW-DF2 missed our pass mark (0.2 eV and 25%, with differences under 50% off and 85% right in sign). RPBE met it. Trends between faces are barely tested. No measured case had a halogen, a precursor or a large ligand, or was on Mo or a silicide.", "A random 162 steps were searched again on PET-MAD alone, about three times as hard and from another seed. In rev-vdW-DF2 its top was over 0.1 eV lower (about 14% of a typical barrier) in 24, and that much higher in 11. Only 10 of the lower ones were converged saddles that lead to the products, and those were at most 0.5 eV lower.", "As a test of the program alone, VASP made r²SCAN+rVV10 single points on the same structures for 1099 steps of smaller fragments without spin. Its barriers differed from our DFT code's by a mean 0.004 eV (0.6% of their mean size), and by at most 0.03."], "outcome": "The top is a saddle that was converged on DFT's forces, with a negative curvature along its mode. DFT relaxations from its two sides gave the structures before and after it. Those could stop at 0.05 eV/Å, so either may be a shelf and no true minimum.", "top_above_the_reactants_eV": {"rev-vdW-DF2": 1.05, "r²SCAN+rVV10": 1.09, "optB88-vdW": 1.05, "RPBE": 1.14, "range": "0.09 eV, 8% of their mean size (0.04 eV without RPBE)"}, "top_above_the_free_molecule_eV": {"rev-vdW-DF2": -0.25, "r²SCAN+rVV10": -0.19, "optB88-vdW": -0.38, "RPBE": 0.77, "range": "1.15 eV, 289% of their mean size (0.19 eV without RPBE)", "signs": "differ, but only by RPBE's"}, "reaction_energy_eV": {"rev-vdW-DF2": 0.27, "r²SCAN+rVV10": 0.38, "optB88-vdW": 0.19, "RPBE": 0.43, "range": "0.24 eV, 76% of their mean size (0.19 eV without RPBE)", "signs": "agree"}, "rates": {"about": "By transition-state theory, at kT/h over the highest in free energy of the top and the two sides, with no tunnelling, diffusion or count of equivalent paths. Where two fragments meet, a constant is per site, and is to be multiplied by both coverages. The adsorbate's atoms vibrate harmonically on a rigid slab, with imaginary modes and those under 50 cm⁻¹ raised to that, which understates the entropy of what is loosely bound.", "°C": [200, 300, 400], "forward": {"rev-vdW-DF2_zero_point_change_to_the_top_eV": -0.16, "rev-vdW-DF2_prefactor_over_the_top_at_300_°C_per_s": "4.4e+12", "log10_rate_constant_per_s": {"rev-vdW-DF2": [3.1, 4.9, 6.1], "r²SCAN+rVV10": [2.7, 4.5, 5.8], "optB88-vdW": [3.1, 4.8, 6.1], "RPBE": [2.1, 4.0, 5.4], "range": [1.0, 0.9, 0.7], "range_without_RPBE": [0.4, 0.4, 0.3]}}, "backward": {"rev-vdW-DF2_zero_point_change_to_the_top_eV": -0.01, "rev-vdW-DF2_prefactor_over_the_top_at_300_°C_per_s": "1.6e+13", "log10_rate_constant_per_s": {"rev-vdW-DF2": [5.0, 6.5, 7.5], "r²SCAN+rVV10": [5.8, 7.1, 8.0], "optB88-vdW": [4.1, 5.8, 6.9], "RPBE": [5.6, 7.0, 7.9], "range": [1.7, 1.3, 1.1], "range_without_RPBE": [1.7, 1.3, 1.1]}}, "from_the_gas": {"about": "Of an ideal gas that is trapped at every collision, and then either leaves or takes this step, on 15 sites a nm².", "collisions_per_site_and_s_at_10_Pa": [9800.0, 8900.0, 8200.0], "log10_chance_per_collision": {"rev-vdW-DF2": [-1.2, -1.7, -2.1], "r²SCAN+rVV10": [-1.8, -2.3, -2.6], "optB88-vdW": [-0.2, -0.7, -1.2], "RPBE": [-12.0, -10.7, -9.7], "range": [11.8, 10.0, 8.5], "range_without_RPBE": [1.6, 1.6, 1.4]}}}, "in_rev-vdW-DF2": {"apart": {"cyclo[CH2CH2CH2CHCH]*": "C to 1 Al (×2)", "cyclo[CH2CH2CHCHCH]*": "C to 1 Al (×3)", "H*": "H to 1 Al"}, "along_the_path": {"before": {"eV_against_the_top_on_the_structures_mesh": -1.03, "parting_C11–H12_Å": 1.12, "bonded": "C to 1 Al (×2)"}, "top": {"eV_against_the_top_on_the_structures_mesh": 0.0, "parting_C11–H12_Å": 1.88, "bonded": "C to 1 Al (×2); H to 1 Al"}, "after": {"eV_against_the_top_on_the_structures_mesh": -0.31, "parting_C11–H12_Å": 2.92, "bonded": "C to 1 Al; H to 1 Al"}}, "at_the_top": {"bonds_to_the_slab_Å": {"C1–Al(s)": [2.29], "C3–Al(s)": [2.04], "H12–Al(s)": [1.65]}, "own_bonds_Å": {"C1–C3": 1.53, "C3–C5": 1.55, "C5–C8": 1.54, "C1–C11": 1.4, "C8–C11": 1.51}, "bader_charge_e": -1.44, "bader_charges_e": {"C1": -0.38, "C3": -0.56, "C5": 0.04, "C8": 0.03, "C11": -0.02}, "work_function_eV": {"clean": 4.09, "with_it": 3.84}, "largest_move_of_a_slab_atom_Å": 0.42, "wavenumbers_cm-1": "469i 85 97 153 177 226 306 415 516 614 654 672 750 806 841 893 902 926 958 994 1007 1061 1136 1152 1212 1236 1253 1294 1376 1393 1439 1593 2801 2903 2931 2949 2955 2985 3106", "structure_Å": "C1 0.00 0.00 2.15; H2 0.67 0.85 2.36; C3 0.56 -1.42 2.09; H4 1.65 -1.43 2.28; C5 -0.23 -2.13 3.22; H6 0.27 -1.96 4.20; H7 -0.33 -3.22 3.08; C8 -1.59 -1.42 3.20; H9 -2.15 -1.46 4.15; H10 -2.24 -1.90 2.43; C11 -1.24 -0.02 2.79; H12 -2.72 0.21 1.65; H13 -1.70 0.87 3.23; Al(s) -0.01 1.09 0.13; Al(s) 0.29 -2.32 0.28; Al(s) -3.25 -0.32 0.18"}}, "notes": ["No barrier was sought between the gas and its adsorbed state."], "run_times": ["a search for a fragment's poses with the learned potential PET-MAD (128 atoms): 1,114 s on 16 vCPUs (Intel Xeon).", "a search for a step's saddles with the learned potential PET-MAD (128 atoms): 1,627 s on 16 vCPUs (AMD EPYC).", "rev-vdW-DF2 search for a saddle and its ends in our DFT code, with the learned potential PET-MAD choosing the steps (128 atoms): 1,149 s on 16 vCPUs (AMD EPYC).", "rev-vdW-DF2 relaxation of a slab in our DFT code (115 atoms): 109 s on 16 vCPUs (Intel Xeon).", "rev-vdW-DF2 single point on a slab in our DFT code, with a search for lower electronic states, 3 runs (115 to 128 atoms): 36 to 1,146 s each on 16 vCPUs (AMD EPYC, Intel Xeon).", "r²SCAN+rVV10 single point on a slab in our DFT code, with a search for lower electronic states, 2 runs (115 to 128 atoms): 228 to 290 s each on 16 vCPUs (AMD EPYC).", "optB88-vdW single point on a slab in our DFT code, with a search for lower electronic states, 2 runs (115 to 128 atoms): 135 to 179 s each on 16 vCPUs (Intel Xeon).", "RPBE single point on a slab in our DFT code, with a search for lower electronic states, 2 runs (115 to 128 atoms): 85 to 144 s each on 16 vCPUs (AMD EPYC, Intel Xeon).", "searches for saddles and their ends with a learned potential, and not DFT (128 atoms): 24 s on one shared H100.", "rev-vdW-DF2 force constants of an adsorbate by finite differences in our DFT code, 3 runs (128 atoms): 688 to 1,051 s each on 16 vCPUs (AMD EPYC, Intel Xeon)."]}